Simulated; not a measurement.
{"formula": "RuSb2", "space_group": "Pnnm", "property": "Raman spectrum", "method": {"name": "harmonic modes at Γ, from force constants, Born charges and Raman tensors by perturbation theory in r²SCAN, with Placzek's formula for a powder's areas at 532 nm and 300 K, off resonance", "program": "The DFT code, with our own scripts for the modes, their symmetries and their areas", "known_error": "In our tests on 40 insulators, half of 110 measured Raman lines were met within 1.4%, and nine in ten within 7%."}, "notes": ["Strongest means of largest area. Widths aren't calculated, and a narrow line may stand taller.", "The values leave out spin–orbit coupling."], "caution": "Some of these results are doubtful; see the notes after them.", "values": {"lines_allowed_by_symmetry": 6, "strongest_line_cm-1": null, "strongest_line_percent_of_area": null, "strongest_line_efficiency_1e-9_per_cm_per_sr": null, "total_efficiency_1e-9_per_cm_per_sr": null, "lines": [{"frequency_cm-1": 106, "symmetry": "B2g", "area_percent_of_strongest": null, "kinetic_energy_and_motion": "Sb 100%"}, {"frequency_cm-1": 111, "symmetry": "B3g", "area_percent_of_strongest": null, "kinetic_energy_and_motion": "Sb 100%"}, {"frequency_cm-1": 172, "symmetry": "Ag", "area_percent_of_strongest": null, "kinetic_energy_and_motion": "Sb 100%"}, {"frequency_cm-1": 181, "symmetry": "Ag", "area_percent_of_strongest": null, "kinetic_energy_and_motion": "Sb 100%"}, {"frequency_cm-1": 197, "symmetry": "B1g", "area_percent_of_strongest": null, "kinetic_energy_and_motion": "Sb 100%"}, {"frequency_cm-1": 217, "symmetry": "B1g", "area_percent_of_strongest": null, "kinetic_energy_and_motion": "Sb 100%"}], "optical_modes_by_where_symmetry_allows_them": {"Raman": "2Ag + 2B1g + B2g + B3g", "infrared": "B1u + 3B2u + 3B3u", "neither Raman nor infrared": "2Au"}, "mean_electronic_permittivity": 21.59}, "structure": {"cell": {"a": 5.979, "b": 6.714, "c": 3.214}, "sites": [["Ru", "2a", 0, 0, 0], ["Sb", "4g", 0.1825, 0.3588, 0]], "relaxed_in": "r²SCAN", "starting_structure": "a measured one from the Crystallography Open Database"}, "ground_state": {"method": "r²SCAN", "program": "dft", "energy_above_hull_meV_per_atom": 0, "magnetic_order": "none"}, "notes_on_the_results": {"notes": ["In r²SCAN the crystal has almost no gap, so any laser would be in resonance.", "In r²SCAN the least direct gap is only 0.60 eV, under our limit of 0.7 eV, below which a response of third order depends strongly on the gap, and may not be converged. So the lines' areas are unsettled, and nothing that rests on them counts as a value.", "By the unsettled areas, the line of largest area, at 181 cm⁻¹ and of symmetry Ag, has an efficiency of 9913 × 10⁻⁹ per cm and steradian, and 54% of the area of all the lines. Together, they have 18506 × 10⁻⁹ per cm and steradian.", "In the vibration at 181 cm⁻¹, with the largest move of an atom taken as 0.1 Å, the first-order changes of length include −0.07 to +0.08 Å for Ru–Sb (2.64 to 2.66 Å long) and −0.10 to 0.00 Å for Sb–Sb (2.89 to 3.21 Å long, and changing most at 2.89).", "With a least direct gap of only 0.60 eV in r²SCAN, the Raman strengths are rough, and in our test a gap of 1.2 eV gave ZnO the wrong strongest line. They grow fast as a gap narrows, so any error in the gap shows in them, and a laser of 2.33 eV that is near the real gap, or above it, gives other strengths, by resonance.", "A separate calculation of its harmonic spectrum, by frozen waves, found no imaginary mode at its own wavevectors.", "The remaining notes are on the crystal's structure and ground state.", "In r²SCAN, a gap as narrow as this crystal's is often half the real one, or less."]}, "run_times": {"this_property": ["r²SCAN DFPT Γ-point phonons, permittivity and Born charges with their ground state (6 atoms, 300 k-points, further k-points of its own for the field's response): 67 s on 16 vCPUs (AMD EPYC).", "r²SCAN DFPT Raman tensors and χ⁽²⁾ with their ground state (6 atoms, 112 k-points, 1,224-point k-mesh for the density and further k-points of its own for the field's response): 5.2 min on 16 vCPUs (AMD EPYC).", "Together these used 1.7 vCPU-hours."]}}